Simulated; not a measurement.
{"material": "A free film of monoclinic (P2₁/c) ZrO2 with (100) faces, 6 layers of cations thick, at -3% biaxial strain, bare", "series": ["A free film of monoclinic (P2₁/c) ZrO2 with (100) faces, 6 layers of cations thick, bare. What changes is the strain.", "A free film of ZrO2 with faces that come from the fluorite cube's {100}, 6 layers of cations thick, at -3% biaxial strain, bare. What changes is the phase and its face.", "A free film of a compound in the phase monoclinic (P2₁/c) with (100) faces, 6 layers of cations thick, at -3% biaxial strain, bare. What changes is the compound."], "method": "Plane-wave PAW DFT in VASP 6.6.1, with static nuclei and a 600 eV cutoff, on a neutral periodic film of Zr12O24 with 14 Å of vacuum and a dipole correction. It was cut from the crystal's r²SCAN+rVV10 structure (indexed on a cell of 5.130, 5.234 and 5.291 Å at 90.0°, 99.1° and 90.0°), with a face of 5.077 × 5.133 Å at 90.0°. Energies are on a 2×2 k-mesh that is shifted off Γ. Levels are on a 2×2 one with Γ, which can miss a band's edge, and so are HSE06's energies, as differences from r²SCAN+rVV10's. One-shot HSE06 is HSE06's energy and levels on r²SCAN+rVV10's orbitals, without self-consistency. There is no vibrational energy, substrate or electrode. The learned potential PET-MAD, with an electrostatic term of ours, relaxed 173 arrangements of a face on 1 cut between the layers of cations, with the inside held, and then 24 whole films. It also relaxed 4 starts made from the forms that like films take at another thickness or strain, in a smaller cell or in a like compound. With steps from PET-MAD, r²SCAN+rVV10 relaxed 2 structures, and this is the lowest that keeps the phase. The others ended +0.09 eV from it. No larger cell was searched, and no other phase unless this film or a like one fell into it. Every atom was free, with no symmetry. The other functionals' values are single points on that structure and on its crystal's. By our own marks, a film keeps its phase if at most a twentieth of its middle layers' bonds break, as few are new, and as vectors they lie within 0.42 Å of the crystal's on average. A bond that moves by over 1.2 Å counts as broken.", "known_errors": ["r²SCAN+rVV10's bare surface energies, as means over Wulff shapes, against 17 measured on oxides, nearly all by calorimetry on powders: 28% off on average (our mark is 25%), and 7 are too large in size; the changes between them are 79% off (mark 50%), and 37 of 49 go the right way. This missed our marks. The measurements disagree too: monoclinic ZrO2 has 3.45 J/m² by its heat of solution (Radha et al., 2009), and 1.93 by that of adsorbing water (Drazin and Castro, 2015).", "r²SCAN+rVV10's shifts of the outer atoms, against 18 from diffraction on TiO2, Al2O3, MgO and ZnO: 64% off on average (our mark is 40%), and 12 are too large in size; 16 of 18 have the right sign. This missed our marks.", "The crystals' ionisation energies in HSE06, one-shot or self-consistent, against 9 from photoemission on oxides and GaN: 7% off on average (our mark is 10%), and 3 are too large in size; the changes between them are 71% off (mark 50%), and 24 of 27 go the right way. This missed our marks.", "A search with twice the effort, from another seed, found a lower form, by over 0.02 J/m², in 0 of 40 bare films that keep their phase. The largest gain was 0.00 J/m², or 0% of their mean surface energy.", "The records give the forms so found, but a film with no such start may have missed as much.", "In PBEsol, Quantum ESPRESSO's energies for each area differ from VASP's by 1.1% on average, in 82 of our bare films.", "On average over the 319 of our bare ZrO2 films that had both, one-shot HSE06 differs from self-consistent HSE06 by 0.2% in the energy for each area, +0.05 eV (+0.6%) in the ionisation energy and +0.12 eV (+2.4%) in the gap."], "thickness_at_the_crystal's_density_nm": 1.55, "r²SCAN+rVV10_phase": "Of the 40 bonds that its middle has as cut, it has broken 0, and it has made 0 new. As vectors they lie 0.03 Å from the crystal's. The coordination there is 6.8. So it keeps its phase.", "energies": {"about": "The film's energy over that of its crystal under the same strain, for the area of its two faces, so it's their mean.", "surface_energy_J_per_m2": {"r²SCAN+rVV10": 2.061, "r²SCAN": 1.827, "PBEsol": 1.694, "LDA": 1.926, "one-shot HSE06": 1.716, "HSE06": 1.712, "spread_as_percent_of_the_main_value": 18}, "the_compound's_usual_phase": "monoclinic (P2₁/c)", "the_film's_energy_over_that_phase's_crystal_meV_per_cation": {"r²SCAN+rVV10": 630.3, "r²SCAN": 580.9, "PBEsol": 522.1, "LDA": 552.0, "one-shot HSE06": 538.4, "HSE06": 537.7}, "its_own_crystal's_part_of_that_meV_per_cation": {"r²SCAN+rVV10": 71.5, "r²SCAN": 85.8, "PBEsol": 62.9, "LDA": 30.0, "one-shot HSE06": 73.2, "HSE06": 73.6}}, "r²SCAN+rVV10_stress": {"about": "The film's stress beyond its crystal's, as the mean of its two faces. It's positive where a face would shrink, and x is along the cell's first axis.", "surface_stress_N_per_m": {"xx": 2.05, "yy": -1.31, "xy": 0.01}, "the_crystal's_own_GPa": {"xx": -13.67, "yy": -7.59, "xy": -0.01}}, "levels_eV": {"the_top's_vacuum_over_the_bottom's": {"r²SCAN+rVV10": 0.0, "r²SCAN": 0.0, "PBEsol": 0.0, "LDA": 0.0, "HSE06": 0.0}, "about_the_edges": "Against the vacuum beside each face. The film's own edges are its last filled and first empty levels, wherever in the film they lie. The crystal's edges are those of the bulk, placed by the mean potential at the middle layers' cations, so they leave out surface states and confinement.", "the_film's_own_edges": {"r²SCAN+rVV10": {"top": {"ionisation_energy": 7.55, "electron_affinity": 3.27}, "bottom": {"ionisation_energy": 7.55, "electron_affinity": 3.27}, "gap": 4.28}, "one-shot HSE06": {"top": {"ionisation_energy": 8.29, "electron_affinity": 2.85}, "bottom": {"ionisation_energy": 8.29, "electron_affinity": 2.85}, "gap": 5.43}, "HSE06": {"top": {"ionisation_energy": 8.26, "electron_affinity": 2.93}, "bottom": {"ionisation_energy": 8.26, "electron_affinity": 2.93}, "gap": 5.34}}, "the_crystal's_edges": {"r²SCAN+rVV10": {"top": {"ionisation_energy": 7.69, "electron_affinity": 3.28}, "bottom": {"ionisation_energy": 7.69, "electron_affinity": 3.28}, "gap": 4.41}, "one-shot HSE06": {"top": {"ionisation_energy": 8.44, "electron_affinity": 2.81}, "bottom": {"ionisation_energy": 8.43, "electron_affinity": 2.81}, "gap": 5.63}, "HSE06": {"top": {"ionisation_energy": 8.42, "electron_affinity": 2.88}, "bottom": {"ionisation_energy": 8.42, "electron_affinity": 2.88}, "gap": 5.54}}}, "r²SCAN+rVV10_structure": {"about": "Coordinations are Hoppe's effective ones, with their weighted bond lengths. An anion's charge is Bader's, with its hydrogens'. A face's anions are those down to 1.2 Å under its outer layer of cations.", "space_group_within_0.05_A": "P2_1/c", "its_cut_leaves_two_like_faces": true, "the_crystal": {"coordination": 6.8, "bond_A": 2.128, "bader_charge_e": 2.67, "anions": ["4 O on 3 cations at 2.09 Å, -1.32 e", "4 O on 4 cations at 2.17 Å, -1.35 e"]}, "layers_of_cations_from_the_top": {"coordination": [5.5, 6.8, 6.8, 6.8, 6.8, 5.5], "bond_A": [2.083, 2.124, 2.128, 2.128, 2.124, 2.084], "bader_charge_e": [2.59, 2.66, 2.67, 2.67, 2.66, 2.59]}, "spacings_between_them_A": [2.301, 2.84, 2.331, 2.84, 2.301], "their_changes_from_the_crystal's_percent": [-1.6, 0.4, -0.3, 0.4, -1.6], "each_face's_anions_and_any_foreign_ones_inside": {"top": ["2 O on 2 cations at 1.98 Å, -1.23 e", "2 O on 4 cations at 2.21 Å, -1.38 e"], "bottom": ["2 O on 2 cations at 1.98 Å, -1.23 e", "2 O on 4 cations at 2.21 Å, -1.38 e"]}, "cell_A": [[5.077, 0.0, 0.0], [0.0, 5.133, 0.0], [0.0, 0.0, 28.6]], "fractional_positions": {"O": "0.8494 0.0894 0.7556; 0.6583 0.5895 0.7556; 0.2675 0.0144 0.6910; 0.2404 0.5144 0.6910; 0.7497 0.9932 0.6697; 0.7582 0.4932 0.6697; 0.1411 0.8898 0.6053; 0.3669 0.3898 0.6053; 0.6399 0.7793 0.5754; 0.8680 0.2794 0.5754; 0.2456 0.6693 0.5089; 0.2622 0.1693 0.5089; 0.7456 0.1565 0.4911; 0.7621 0.6565 0.4911; 0.1398 0.0464 0.4246; 0.3679 0.5464 0.4246; 0.6409 0.9359 0.3947; 0.8668 0.4359 0.3947; 0.2495 0.8325 0.3303; 0.2581 0.3325 0.3303; 0.7673 0.8114 0.3090; 0.7402 0.3114 0.3090; 0.3494 0.7363 0.2444; 0.1581 0.2363 0.2444", "Zr": "0.9411 0.7669 0.7205; 0.5668 0.2669 0.7205; 0.4590 0.7495 0.6401; 0.0489 0.2495 0.6400; 0.9645 0.9190 0.5408; 0.5433 0.4191 0.5408; 0.4644 0.9067 0.4592; 0.0432 0.4067 0.4592; 0.5488 0.5763 0.3599; 0.9588 0.0763 0.3599; 0.4409 0.0589 0.2795; 0.0666 0.5589 0.2795"}}, "run_times": ["a crystal's r²SCAN+rVV10 relaxation in VASP, with steps from PET-MAD, 2 runs (12 atoms): 274 to 717 s each on 16 vCPUs (AMD EPYC).", "a search of the faces with the learned potential PET-MAD, 2 runs (36 atoms): 113 to 142 s each on 16 vCPUs (AMD EPYC).", "a film's r²SCAN+rVV10 relaxation in VASP, with steps from PET-MAD, 2 runs (36 atoms): 500 to 516 s each on 16 vCPUs (AMD EPYC, Intel Xeon).", "relaxations with the learned potential PET-MAD (36 atoms): 14 s on 8 vCPUs (AMD EPYC).", "a film's single points in VASP, in r²SCAN+rVV10, r²SCAN, PBEsol and the LDA, with Bader's charges by critic2 (36 atoms): 583 s on 16 vCPUs (AMD EPYC).", "a film's one-shot HSE06 single point in VASP, after one in r²SCAN+rVV10 (36 atoms): 407 s on 16 vCPUs (AMD EPYC).", "a film's HSE06 single point in VASP, after one in r²SCAN+rVV10 (36 atoms): 1,795 s on 32 vCPUs (Intel Xeon).", "a crystal's single points in VASP, in r²SCAN+rVV10, r²SCAN, PBEsol and the LDA, with Bader's charges by critic2, 2 runs (12 atoms): 166 to 187 s each on 8 vCPUs (AMD EPYC).", "a crystal's one-shot HSE06 single point in VASP, after one in r²SCAN+rVV10, 3 runs (12 atoms): 131 to 197 s each on 8 vCPUs (AMD EPYC).", "a crystal's HSE06 single point in VASP, after one in r²SCAN+rVV10, 2 runs (12 atoms): 854 to 1,079 s each on 16 vCPUs (AMD EPYC, Intel Xeon).", "a crystal's single points in VASP, in r²SCAN+rVV10, r²SCAN, PBEsol and the LDA, with Bader's charges by critic2 (12 atoms): 179 s on 16 vCPUs (AMD EPYC).", "a crystal's HSE06 single point in VASP, after one in r²SCAN+rVV10 (12 atoms): 1,148 s on 32 vCPUs (AMD EPYC)."]}